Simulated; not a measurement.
{"formula": "MgAu6Zn8", "space_group": "R-3", "property": "relaxed structure and formation energy", "method": {"name": "r²SCAN", "program": "our DFT code", "known_error": "On alloys and other crystals with few anions or none in our tests, it missed measured formation enthalpies by 0.05 eV per atom and volumes by 1.5% on average. Its competing phases and elements may have used any of our builds. Put on one zero, their energies agreed within 0.13 meV per atom in nine of ten, but about one magnetic run in fifty ended in another state."}, "notes": ["A learned potential took the relaxation's first steps, and DFT finished it. No distortion of lower symmetry was looked for, except any that an order of spins or orbitals brings, so the crystal may be unstable against one.", "The values with spin–orbit coupling rest on a further run, with no atom moved. All the others leave it out. In our tests on six compounds, our DFT code and VASP differed by 0.01 eV per atom on average in the coupling's effect on the formation energy.", "The hull is built from a list of measured and predicted phases of these elements, in the same method. Most of those were relaxed by a learned potential and then loosely by DFT, which in a few left the potential's cell as it was.", "In our tests the cohesive energies of 22 transition metals missed by 0.4 eV per atom on average, and a compound carries its elements' errors in proportion.", "The states at the Fermi level are averaged over about 0.1 eV.", "A label such as Zn1 counts that element's sites, in the structure's order.", "The formation energy is relative to hcp Mg, fcc Au and hcp Zn.", "Our list of phases has no other structure of this formula, so none was compared."], "structure": {"cell": {"a": 7.54, "c": 15.941}, "sites": [["Mg", "3a", 0, 0, 0], ["Au", "18f", 0.002, 0.341, 0.0555], ["Zn", "6c", 0, 0, 0.3314], ["Zn", "18f", 0.0007, 0.3255, 0.8816]], "relaxed_in": "r²SCAN", "before_relaxation": {"source": "a calculated one from the Alexandria database", "space_group": "R-3", "cell": {"a": 7.636, "c": 16.177}, "sites": [["Mg", "3a", 0, 0, 0], ["Au", "18f", 0.0024, 0.3404, 0.0553], ["Zn", "6c", 0, 0, 0.3305], ["Zn", "18f", 0.0011, 0.3258, 0.8816]]}}, "values": {"formation_energy_eV_per_atom": -0.251, "energy_above_hull_meV_per_atom": 13, "cohesive_energy_eV_per_atom": 2.52, "band_gap_eV": 0.0, "states_at_fermi_level_per_eV_per_atom": 0.32, "unenhanced_sommerfeld_coefficient_mJ_per_K2_per_mol_of_atoms": 0.75, "density_g_per_cm3": 10.97, "volume_Å3_per_atom": 17.44, "magnetic_order": "none", "formation_energy_with_spin_orbit_eV_per_atom": -0.266, "band_gap_with_spin_orbit_eV": 0.0, "states_at_fermi_level_with_spin_orbit_per_eV_per_atom": 0.34, "dimensions_of_bonding": 3, "is_polar": false, "nearest_neighbours_Å": {"Au–Zn": 2.54, "Mg–Au": 2.71}, "neighbours": {"Mg": "6 Au at 2.71 Å and 6 Zn at 3.09 Å", "Au": "7 Zn at 2.54 to 2.77 Å, 1 Mg at 2.71 Å and 1 Au at 2.99 Å", "Zn1": "6 Au at 2.64 Å and 6 Zn (3 at 3.15 and 3 at 3.19 Å)", "Zn2": "5 Au at 2.54 to 2.77 Å, 5 Zn at 2.89 to 3.19 Å and 1 Mg at 3.09 Å"}, "lowest_mixture_of_other_formulas": [{"formula": "Au2Zn3", "space_group": "Cmcm", "share_of_atoms": 0.556, "formation_energy_eV_per_atom": -0.211, "structure_is_from": "Alexandria"}, {"formula": "MgAu2Zn", "space_group": "P6_3/mmc", "share_of_atoms": 0.267, "formation_energy_eV_per_atom": -0.431, "structure_is_from": "OQMD"}, {"formula": "AuZn3", "space_group": "Pm-3n", "share_of_atoms": 0.178, "formation_energy_eV_per_atom": -0.18, "structure_is_from": "the Materials Project"}], "energy_above_that_mixture_meV_per_atom": 13}, "notes_on_the_results": {"notes": ["The relaxed crystal is itself among the listed phases, one from Alexandria.", "No lower state came from starting with parallel spins."]}, "run_times": {"relaxation_and_ground_state": ["The learned potential PET-MAD, first guess at the structure, which DFT may not use (15 atoms): 9 s on 4 vCPUs (AMD EPYC).", "Our DFT code, r²SCAN single point, 2 runs (15 atoms): 21 s (50 k-points, spin-polarised) and 26 s (5×5×5 k-mesh, light settings) on 4 vCPUs (Intel Xeon).", "Our DFT code, r²SCAN single point, 3 runs (15 atoms): from 5 s to 16 s (both of those: 5×5×5 k-mesh, spin-polarised, light settings) on 16 vCPUs, summing to 28 s.", "Our DFT code, r²SCAN relaxation, 2 runs (15 atoms): 23 s (162 k-points, 5 steps) and 29 s (7×7×7 k-mesh, 4 steps) on 16 vCPUs (Intel Xeon).", "Our DFT code, r²SCAN single point with band energies (15 atoms, 162 k-points, bands at 172 k-points): 29 s on 16 vCPUs (Intel Xeon).", "Our DFT code, r²SCAN single point with density of states (15 atoms, 80 k-points, 640-point k-mesh for the density of states): 13 s on 16 vCPUs (Intel Xeon).", "Our DFT code, r²SCAN+SOC single point with density of states (15 atoms, 80 k-points, 640-point k-mesh for the density of states): 53 s on 16 vCPUs (Intel Xeon).", "Together these used 50 vCPU-minutes."]}}